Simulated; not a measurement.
{"material": "Al₀.₄₃₇₅Ga₀.₅₆₂₅As/Hg₀.₁₈₇₅Zn₀.₅Mg₀.₃₁₂₅S on GaAs(110)", "family": "junctions between semiconductors of different families", "design": {"substrate": "GaAs", "face": "110", "first": "Al0.4375Ga0.5625As", "second": "Hg0.1875Zn0.5Mg0.3125S"}, "junction": "Al₀.₄₃₇₅Ga₀.₅₆₂₅As/Hg₀.₁₈₇₅Zn₀.₅Mg₀.₃₁₂₅S on GaAs(110)", "substrate": "GaAs", "face": "110", "method": "VASP. Each layer is strained to the substrate's lattice and relaxed in r²SCAN+rVV10. Its band edges are HSE06's, plus the shift that spin–orbit coupling gives the valence edge in r²SCAN. A superlattice of the two, relaxed in r²SCAN, lines them up. An alloy's conduction edge is the centre of its lowest unfolded valley. Its valence edge comes from the centre of its cell's three top levels, split again by the standard three-band formula, with its parents' calculated splitting under this strain and the cell's own strength of spin–orbit coupling.", "check_against_measurements": {"summary": "Against 14 measured junctions between families, the barrier for holes missed by 0.38 eV on average and by up to 0.75. Ten have germanium or its tin alloy as one side, six of them from one laboratory, and all ten steps came out too large in size. Only two join a III–V to a II–VI, and both came out about 0.2 eV too small. The other two, with silicon and copper chloride, came out 0.6 eV too small, and silicon-rich layers were left out of these rules after that was seen. Ten were measured on (001), where the offset depends on the interface's make-up, and all were calculated on (110). Barriers for electrons missed by 0.34 on average, their changes were no better than predicting none, and the gaps weren't scored.", "properties": {"barrier for holes": {"bar": "missed, with values 0.38 eV off on average against a bar of 0.34, though its error in a change is 0.17 where predicting no change has 0.49", "least_change_taken_as_resolved": "0.65 eV"}}, "failed": {"barrier for electrons": "an error in a change of 0.34 eV, against a bar of 0.17 and 0.33 for predicting no change"}}, "limits": "The atoms are at rest and the interfaces abrupt. Each layer is taken as coherent and uniform, whether or not it could be grown so. This method's gaps are mostly too small, by up to about 0.3 eV in cubic III–V compounds, 0.5 in cubic II–VI ones and 0.9 in ZnO, so it can close a narrow gap that is really open. Real interfaces between families mix and dope each other, which is left out. Against the centre of the top levels in cells of 256 atoms, in r²SCAN without spin–orbit coupling, an alloy's valence edge was mostly within 0.04 eV, but up to 0.12 too low in alloys of very unlike anions, whose highest, partly localised level lay up to 0.18 above it. The small cell also mixes the valleys, so the conduction edge can lie 0.3 eV above the cell's lowest level, and is then uncertain by about 0.1.", "definition": "A barrier is the step in energy that a carrier meets in passing from the first layer into the second, as the mean of the superlattice's two interfaces. For electrons it is the second layer's conduction edge less the first's, and for holes the first layer's valence edge less the second's.", "barriers_eV": {"HSE06": {"electrons": -0.628, "holes": 1.21}, "HSE06 with spin–orbit coupling": {"electrons": -0.628, "holes": 1.309}}, "alignment_as_calculated": "of type II, with electrons in the second layer and holes in the first, whose edges lie 1.29 eV apart, though its smaller barrier is near enough to zero for the method's error to change the type", "first_layer": {"material": "Al0.4375Ga0.5625As", "cell": "one special quasirandom structure of 32 atoms", "unstrained_a_by_Vegards_law_A": 5.657, "mean_strain_in_plane_percent": -0.11, "strain_along_growth_axis_percent": 0.04, "mean_tensile_stress_in_plane_GPa": -0.2, "mean_bond_lengths_A": {"Al–As": 2.448, "Ga–As": 2.448}, "band_gap_eV": {"HSE06": 2.023, "HSE06 with spin–orbit coupling": 1.921}, "HSE06_valleys_above_conduction_edge_eV": {"Γ": [0.0], "X": [0.03, 0.03, 0.02], "Δ": [0.09, 0.09, 0.08], "L": [0.17, 0.17, 0.17, 0.17]}, "splitting_of_top_two_valence_bands_from_its_parents_under_this_strain_eV": 0.009, "small_cells_own_highest_level_above_the_valence_edge_eV": -0.001, "structure_before_relaxing": {"cell_A": [[7.992, 0.0, 0.0], [0.0, 11.302, 0.0], [0.0, 0.0, 8.005]], "symbols": ["Al", "As", "Al", "As", "Ga", "As", "Ga", "As", "Al", "As", "Al", "As", "Ga", "As", "Al", "As", "Al", "As", "Ga", "As", "Ga", "As", "Ga", "As", "Ga", "As", "Al", "As", "Ga", "As", "Ga", "As"], "positions_A": [[0.0, 0.0, 1.001], [0.0, 1.413, 3.002], [1.998, 2.826, 3.002], [1.998, 4.238, 1.001], [0.0, 0.0, 5.003], [0.0, 1.413, 7.005], [1.998, 2.826, 7.005], [1.998, 4.238, 5.003], [0.0, 5.651, 1.001], [0.0, 7.064, 3.002], [1.998, 8.476, 3.002], [1.998, 9.889, 1.001], [0.0, 5.651, 5.003], [0.0, 7.064, 7.005], [1.998, 8.476, 7.005], [1.998, 9.889, 5.003], [3.996, 0.0, 1.001], [3.996, 1.413, 3.002], [5.994, 2.826, 3.002], [5.994, 4.238, 1.001], [3.996, 0.0, 5.003], [3.996, 1.413, 7.005], [5.994, 2.826, 7.005], [5.994, 4.238, 5.003], [3.996, 5.651, 1.001], [3.996, 7.064, 3.002], [5.994, 8.476, 3.002], [5.994, 9.889, 1.001], [3.996, 5.651, 5.003], [3.996, 7.064, 7.005], [5.994, 8.476, 7.005], [5.994, 9.889, 5.003]]}, "structure_after_relaxing": {"cell_A": [[7.992, 0.0, 0.0], [0.0, 11.302, 0.0], [0.0, 0.0, 8.003]], "symbols": ["Al", "As", "Al", "As", "Ga", "As", "Ga", "As", "Al", "As", "Al", "As", "Ga", "As", "Al", "As", "Al", "As", "Ga", "As", "Ga", "As", "Ga", "As", "Ga", "As", "Al", "As", "Ga", "As", "Ga", "As"], "positions_A": [[-0.002, -0.001, 1.0], [0.001, 1.414, 3.0], [2.0, 2.827, 3.003], [1.996, 4.237, 1.001], [-0.002, 0.004, 5.004], [-0.0, 1.415, 7.005], [1.999, 2.829, 7.0], [1.998, 4.239, 5.002], [-0.0, 5.651, 0.999], [0.001, 7.062, 3.001], [1.997, 8.476, 3.002], [1.998, 9.889, 1.001], [-0.001, 5.65, 5.004], [0.001, 7.064, 7.003], [1.997, 8.48, 7.002], [1.999, 9.89, 5.002], [3.997, -0.001, 1.0], [3.995, 1.412, 3.001], [5.992, 2.825, 3.004], [5.996, 4.236, 1.0], [3.997, 0.005, 5.004], [3.996, 1.413, 7.004], [5.992, 2.827, 7.0], [5.994, 4.238, 5.002], [3.998, 5.647, 0.999], [3.996, 7.063, 3.002], [5.995, 8.473, 3.001], [5.994, 9.888, 1.001], [3.997, 5.649, 5.004], [3.994, 7.064, 7.002], [5.993, 8.475, 7.001], [5.993, 9.888, 5.001]]}}, "second_layer": {"material": "Hg0.1875Zn0.5Mg0.3125S", "cell": "one special quasirandom structure of 32 atoms", "unstrained_a_by_Vegards_law_A": 5.558, "mean_strain_in_plane_percent": 1.67, "strain_along_growth_axis_percent": -1.48, "mean_tensile_stress_in_plane_GPa": 2.1, "mean_bond_lengths_A": {"Hg–S": 2.558, "Mg–S": 2.454, "Zn–S": 2.357}, "band_gap_eV": {"HSE06": 2.604, "HSE06 with spin–orbit coupling": 2.602}, "HSE06_valleys_above_conduction_edge_eV": {"Γ": [0.0], "L": [1.61, 1.6, 1.74, 1.74], "X": [1.61, 1.61, 1.62], "Δ": [1.76, 1.76, 1.74]}, "splitting_of_top_two_valence_bands_from_its_parents_under_this_strain_eV": 0.127, "small_cells_own_highest_level_above_the_valence_edge_eV": 0.008, "structure_before_relaxing": {"cell_A": [[7.992, 0.0, 0.0], [0.0, 11.302, 0.0], [0.0, 0.0, 7.782]], "symbols": ["Hg", "S", "Zn", "S", "Zn", "S", "Zn", "S", "Hg", "S", "Mg", "S", "Mg", "S", "Zn", "S", "Zn", "S", "Mg", "S", "Zn", "S", "Zn", "S", "Hg", "S", "Mg", "S", "Zn", "S", "Mg", "S"], "positions_A": [[0.0, 0.0, 0.973], [0.0, 1.413, 2.918], [1.998, 2.826, 2.918], [1.998, 4.238, 0.973], [0.0, 0.0, 4.864], [0.0, 1.413, 6.81], [1.998, 2.826, 6.81], [1.998, 4.238, 4.864], [0.0, 5.651, 0.973], [0.0, 7.064, 2.918], [1.998, 8.476, 2.918], [1.998, 9.889, 0.973], [0.0, 5.651, 4.864], [0.0, 7.064, 6.81], [1.998, 8.476, 6.81], [1.998, 9.889, 4.864], [3.996, 0.0, 0.973], [3.996, 1.413, 2.918], [5.994, 2.826, 2.918], [5.994, 4.238, 0.973], [3.996, 0.0, 4.864], [3.996, 1.413, 6.81], [5.994, 2.826, 6.81], [5.994, 4.238, 4.864], [3.996, 5.651, 0.973], [3.996, 7.064, 2.918], [5.994, 8.476, 2.918], [5.994, 9.889, 0.973], [3.996, 5.651, 4.864], [3.996, 7.064, 6.81], [5.994, 8.476, 6.81], [5.994, 9.889, 4.864]]}, "structure_after_relaxing": {"cell_A": [[7.992, 0.0, 0.0], [0.0, 11.302, 0.0], [0.0, 0.0, 7.743]], "symbols": ["Hg", "S", "Zn", "S", "Zn", "S", "Zn", "S", "Hg", "S", "Mg", "S", "Mg", "S", "Zn", "S", "Zn", "S", "Mg", "S", "Zn", "S", "Zn", "S", "Hg", "S", "Mg", "S", "Zn", "S", "Mg", "S"], "positions_A": [[0.022, 0.002, 0.947], [0.058, 1.475, 3.038], [2.031, 2.737, 2.969], [2.004, 3.976, 0.974], [0.024, 0.028, 4.866], [-0.001, 1.538, 6.647], [2.034, 2.754, 6.72], [2.074, 4.184, 4.843], [0.033, 5.603, 0.939], [-0.004, 7.143, 2.982], [2.021, 8.506, 2.952], [2.137, 9.856, 0.908], [0.028, 5.596, 4.87], [0.076, 7.22, 6.702], [2.032, 8.532, 6.722], [1.996, 10.011, 4.896], [3.967, 0.031, 0.939], [3.921, 1.338, 2.909], [5.944, 2.748, 2.96], [5.994, 4.046, 0.906], [3.974, 0.021, 4.863], [3.996, 1.415, 6.761], [5.959, 2.769, 6.708], [5.924, 4.263, 4.894], [3.97, 5.614, 0.936], [3.994, 7.057, 3.042], [5.965, 8.516, 2.956], [5.845, 9.925, 0.972], [3.971, 5.586, 4.864], [3.935, 7.133, 6.634], [5.98, 8.527, 6.732], [5.999, 10.077, 4.843]]}}, "superlattice_before_relaxing": {"cell_A": [[7.992, 0.0, 0.0], [0.0, 11.302, 0.0], [0.0, 0.0, 31.494]], "symbols": ["Al", "As", "Al", "As", "Ga", "As", "Ga", "As", "Al", "As", "Al", "As", "Ga", "As", "Al", "As", "Al", "As", "Ga", "As", "Ga", "As", "Ga", "As", "Ga", "As", "Al", "As", "Ga", "As", "Ga", "As", "Al", "As", "Al", "As", "Ga", "As", "Ga", "As", "Al", "As", "Al", "As", "Ga", "As", "Al", "As", "Al", "As", "Ga", "As", "Ga", "As", "Ga", "As", "Ga", "As", "Al", "As", "Ga", "As", "Ga", "As", "Hg", "S", "Zn", "S", "Zn", "S", "Zn", "S", "Hg", "S", "Mg", "S", "Mg", "S", "Zn", "S", "Zn", "S", "Mg", "S", "Zn", "S", "Zn", "S", "Hg", "S", "Mg", "S", "Zn", "S", "Mg", "S", "Hg", "S", "Zn", "S", "Zn", "S", "Zn", "S", "Hg", "S", "Mg", "S", "Mg", "S", "Zn", "S", "Zn", "S", "Mg", "S", "Zn", "S", "Zn", "S", "Hg", "S", "Mg", "S", "Zn", "S", "Mg", "S"], "positions_A": [[7.99, 11.301, 1.0], [0.001, 1.414, 3.0], [2.0, 2.827, 3.003], [1.996, 4.237, 1.001], [7.99, 0.004, 5.004], [7.992, 1.415, 7.005], [1.999, 2.829, 7.0], [1.998, 4.239, 5.002], [7.991, 5.651, 0.999], [0.001, 7.062, 3.001], [1.997, 8.476, 3.002], [1.998, 9.889, 1.001], [7.991, 5.65, 5.004], [0.001, 7.064, 7.003], [1.997, 8.48, 7.002], [1.999, 9.89, 5.002], [3.997, 11.301, 1.0], [3.995, 1.412, 3.001], [5.992, 2.825, 3.004], [5.996, 4.236, 1.0], [3.997, 0.005, 5.004], [3.996, 1.413, 7.004], [5.992, 2.827, 7.0], [5.994, 4.238, 5.002], [3.998, 5.647, 0.999], [3.996, 7.063, 3.002], [5.995, 8.473, 3.001], [5.994, 9.888, 1.001], [3.997, 5.649, 5.004], [3.994, 7.064, 7.002], [5.993, 8.475, 7.001], [5.993, 9.888, 5.001], [7.99, 11.301, 9.003], [0.001, 1.414, 11.003], [2.0, 2.827, 11.007], [1.996, 4.237, 9.004], [7.99, 0.004, 13.007], [7.992, 1.415, 15.008], [1.999, 2.829, 15.003], [1.998, 4.239, 13.005], [7.991, 5.651, 9.003], [0.001, 7.062, 11.004], [1.997, 8.476, 11.005], [1.998, 9.889, 9.004], [7.991, 5.65, 13.007], [0.001, 7.064, 15.007], [1.997, 8.48, 15.006], [1.999, 9.89, 13.005], [3.997, 11.301, 9.004], [3.995, 1.412, 11.004], [5.992, 2.825, 11.007], [5.996, 4.236, 9.003], [3.997, 0.005, 13.007], [3.996, 1.413, 15.007], [5.992, 2.827, 15.003], [5.994, 4.238, 13.005], [3.998, 5.647, 9.002], [3.996, 7.063, 11.006], [5.995, 8.473, 11.004], [5.994, 9.888, 9.004], [3.997, 5.649, 13.007], [3.994, 7.064, 15.005], [5.993, 8.475, 15.004], [5.993, 9.888, 13.004], [0.022, 0.002, 16.954], [0.058, 1.475, 19.044], [2.031, 2.737, 18.976], [2.004, 3.976, 16.981], [0.024, 0.028, 20.873], [7.991, 1.538, 22.654], [2.034, 2.754, 22.727], [2.074, 4.184, 20.849], [0.033, 5.603, 16.946], [7.987, 7.143, 18.989], [2.021, 8.506, 18.959], [2.137, 9.856, 16.914], [0.028, 5.596, 20.876], [0.076, 7.22, 22.709], [2.032, 8.532, 22.729], [1.996, 10.011, 20.903], [3.967, 0.031, 16.945], [3.921, 1.338, 18.915], [5.944, 2.748, 18.967], [5.994, 4.046, 16.913], [3.974, 0.021, 20.869], [3.996, 1.415, 22.768], [5.959, 2.769, 22.715], [5.924, 4.263, 20.901], [3.97, 5.614, 16.943], [3.994, 7.057, 19.048], [5.965, 8.516, 18.963], [5.845, 9.925, 16.979], [3.971, 5.586, 20.871], [3.935, 7.133, 22.64], [5.98, 8.527, 22.739], [5.999, 10.077, 20.85], [0.022, 0.002, 24.697], [0.058, 1.475, 26.788], [2.031, 2.737, 26.719], [2.004, 3.976, 24.724], [0.024, 0.028, 28.616], [7.991, 1.538, 30.397], [2.034, 2.754, 30.47], [2.074, 4.184, 28.593], [0.033, 5.603, 24.689], [7.987, 7.143, 26.732], [2.021, 8.506, 26.703], [2.137, 9.856, 24.658], [0.028, 5.596, 28.62], [0.076, 7.22, 30.452], [2.032, 8.532, 30.472], [1.996, 10.011, 28.646], [3.967, 0.031, 24.689], [3.921, 1.338, 26.659], [5.944, 2.748, 26.71], [5.994, 4.046, 24.656], [3.974, 0.021, 28.613], [3.996, 1.415, 30.511], [5.959, 2.769, 30.458], [5.924, 4.263, 28.644], [3.97, 5.614, 24.687], [3.994, 7.057, 26.792], [5.965, 8.516, 26.707], [5.845, 9.925, 24.722], [3.971, 5.586, 28.614], [3.935, 7.133, 30.384], [5.98, 8.527, 30.482], [5.999, 10.077, 28.593]]}, "superlattice_after_relaxing": {"cell_A": [[7.992, 0.0, 0.0], [0.0, 11.302, 0.0], [0.0, 0.0, 31.494]], "symbols": ["Al", "As", "Al", "As", "Ga", "As", "Ga", "As", "Al", "As", "Al", "As", "Ga", "As", "Al", "As", "Al", "As", "Ga", "As", "Ga", "As", "Ga", "As", "Ga", "As", "Al", "As", "Ga", "As", "Ga", "As", "Al", "As", "Al", "As", "Ga", "As", "Ga", "As", "Al", "As", "Al", "As", "Ga", "As", "Al", "As", "Al", "As", "Ga", "As", "Ga", "As", "Ga", "As", "Ga", "As", "Al", "As", "Ga", "As", "Ga", "As", "Hg", "S", "Zn", "S", "Zn", "S", "Zn", "S", "Hg", "S", "Mg", "S", "Mg", "S", "Zn", "S", "Zn", "S", "Mg", "S", "Zn", "S", "Zn", "S", "Hg", "S", "Mg", "S", "Zn", "S", "Mg", "S", "Hg", "S", "Zn", "S", "Zn", "S", "Zn", "S", "Hg", "S", "Mg", "S", "Mg", "S", "Zn", "S", "Zn", "S", "Mg", "S", "Zn", "S", "Zn", "S", "Hg", "S", "Mg", "S", "Zn", "S", "Mg", "S"], "positions_A": [[7.99, 11.393, 0.97], [0.007, 1.545, 2.946], [1.999, 2.96, 2.99], [1.988, 4.291, 0.953], [7.99, 0.131, 4.943], [7.993, 1.545, 6.944], [2.001, 2.961, 6.974], [2.001, 4.377, 4.981], [8.011, 5.73, 0.98], [0.002, 7.194, 2.945], [1.998, 8.618, 2.964], [2.003, 9.992, 0.957], [7.992, 5.789, 4.956], [0.003, 7.202, 6.959], [1.998, 8.62, 6.973], [2.002, 10.017, 4.973], [4.005, 11.39, 0.969], [3.994, 1.55, 2.944], [5.998, 2.962, 2.981], [6.011, 4.316, 0.948], [4.001, 0.136, 4.947], [3.996, 1.541, 6.96], [5.992, 2.957, 6.969], [5.995, 4.373, 4.978], [3.987, 5.679, 1.015], [4.0, 7.2, 2.94], [6.0, 8.627, 2.962], [5.997, 10.012, 0.974], [4.0, 5.788, 4.948], [3.995, 7.203, 6.946], [5.994, 8.614, 6.976], [5.993, 10.014, 4.979], [7.992, 11.437, 8.936], [0.003, 1.563, 10.92], [2.0, 2.975, 11.003], [1.997, 4.369, 8.985], [7.995, 0.133, 12.891], [7.99, 1.582, 14.83], [2.049, 2.873, 15.0], [2.005, 4.37, 13.037], [7.993, 5.781, 8.946], [0.001, 7.186, 10.948], [1.995, 8.605, 10.979], [1.998, 10.025, 8.982], [7.991, 5.789, 12.958], [0.007, 7.272, 14.895], [2.013, 8.647, 14.999], [2.002, 10.029, 12.98], [3.997, 11.439, 8.965], [3.993, 1.559, 10.965], [5.992, 2.97, 10.989], [5.997, 4.369, 8.974], [3.993, 0.154, 12.962], [3.997, 1.423, 15.037], [5.941, 2.88, 14.962], [5.984, 4.375, 13.01], [3.998, 5.777, 8.929], [3.994, 7.199, 10.923], [5.997, 8.6, 10.973], [5.995, 10.026, 8.983], [3.993, 5.786, 12.905], [3.978, 7.23, 14.857], [5.968, 8.609, 14.948], [5.989, 10.037, 12.966], [-0.02, 0.074, 16.845], [0.061, 1.326, 19.101], [2.03, 2.591, 19.0], [2.002, 3.953, 17.067], [0.024, -0.122, 20.918], [7.988, 1.38, 22.714], [2.03, 2.604, 22.761], [2.072, 4.033, 20.889], [0.023, 5.646, 16.832], [7.986, 6.995, 19.068], [2.013, 8.332, 19.014], [2.101, 9.764, 16.982], [0.026, 5.439, 20.923], [0.065, 7.066, 22.761], [2.028, 8.376, 22.766], [1.999, 9.86, 20.941], [3.983, -0.066, 16.972], [3.934, 1.198, 18.97], [5.96, 2.604, 19.001], [5.992, 3.996, 16.991], [3.976, -0.126, 20.912], [3.996, 1.266, 22.814], [5.96, 2.624, 22.763], [5.926, 4.107, 20.943], [3.979, 5.671, 16.847], [3.997, 6.924, 19.122], [5.974, 8.348, 18.974], [5.868, 9.78, 16.967], [3.973, 5.438, 20.916], [3.935, 6.979, 22.703], [5.971, 8.382, 22.75], [5.997, 9.924, 20.855], [0.022, -0.144, 24.764], [0.061, 1.322, 26.876], [2.033, 2.586, 26.729], [2.003, 3.839, 24.756], [0.028, -0.115, 28.71], [7.994, 1.398, 30.55], [2.023, 2.766, 30.559], [2.069, 4.046, 28.579], [0.028, 5.467, 24.749], [7.983, 7.014, 26.806], [2.019, 8.362, 26.735], [2.134, 9.704, 24.699], [0.026, 5.429, 28.649], [0.069, 7.011, 30.557], [2.027, 8.446, 30.588], [1.997, 9.856, 28.681], [3.966, -0.121, 24.723], [3.924, 1.187, 26.695], [5.95, 2.584, 26.74], [5.992, 3.901, 24.708], [3.969, -0.123, 28.647], [3.997, 1.367, 30.521], [5.973, 2.773, 30.577], [5.928, 4.118, 28.643], [3.974, 5.484, 24.763], [3.998, 6.933, 26.877], [5.965, 8.386, 26.722], [5.846, 9.774, 24.739], [3.971, 5.442, 28.682], [3.925, 6.963, 30.51], [5.974, 8.379, 30.502], [5.997, 9.932, 28.616]]}, "run_times": ["r²SCAN+rVV10 relaxation of a strained layer in VASP, 2 runs (32 atoms): 371 to 2,727 s each on 16 vCPUs (AMD EPYC).", "r²SCAN and HSE06 levels of a strained layer in VASP, 2 runs (32 atoms): 900 to 2,074 s each on 16 vCPUs (AMD EPYC).", "r²SCAN levels of a strained layer, without and with spin–orbit coupling, in VASP, 2 runs (32 atoms): 442 to 477 s each on 16 vCPUs (AMD EPYC, Intel Xeon).", "r²SCAN relaxation of the superlattice in VASP (128 atoms): 3,609 s on 60 vCPUs (AMD EPYC)."]}